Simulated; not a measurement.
{"formula": "Ag2HgSnTeS3", "space_group": "Cm", "property": "Mössbauer parameters", "of": {"nucleus": "119Sn"}, "method": {"name": "r²SCAN+rVV10", "program": "dft", "known_error": "In our tests its isomer shifts missed 27 measured ones by 0.12 mm/s on average, and its splittings were typically a quarter off, and too large for tin(II)."}, "notes": ["The parameters are for atoms at rest. The splitting has the sign of eQVzz, for the excited nucleus's tabulated quadrupole moment Q of −132 mb (Stone, IAEA, INDC(NDS)-0833, 2021).", "The isomer shift is against CaSnO₃ or SnO₂, from the density at the nucleus by a straight line that is fitted to measured shifts. How well it ranks similar crystals hasn't been tested.", "Spin–orbit coupling is left out, which can move the gradients at and beside Hg, Sn and Te. In our tests it moved some heavy elements' by next to nothing, and Bi's in Bi₂Se₃ by over half.", "The remaining notes are on the crystal's structure and ground state.", "The ground state's two gaps alone don't show whether spin–orbit coupling has inverted the bands.", "r²SCAN+rVV10 puts Cu's and Ag's filled d levels too high, so such a compound's gap is typically 0.6 to 1.1 eV too narrow, and can close."], "values": {"sites": {"Sn": {"isomer_shift_mm_per_s": 1.58, "quadrupole_splitting_mm_per_s": 0.07, "Vzz_1e21_V_per_m2": -0.78, "asymmetry": 0.37, "Vzz_axis": "along c"}}}, "structure": {"cell": {"a": 8.442, "b": 8.134, "c": 7.342, "beta": 124.2}, "sites": [["Ag", "4b", 0, 0.2044, 0], ["Hg", "2a", 0.4563, 0, 0.4686], ["Sn", "2a", 0.9549, 0, 0.4647], ["Te", "2a", 0.3464, 0, 0.7571], ["S", "2a", 0.8304, 0, 0.6904], ["S", "4b", 0.3539, 0.2621, 0.2219]], "relaxed_in": "r²SCAN+rVV10", "starting_structure": "a calculated one from the Open Quantum Materials Database"}, "ground_state": {"method": "r²SCAN+rVV10", "program": "dft", "energy_above_hull_meV_per_atom": 49, "magnetic_order": "none"}, "notes_on_the_results": {"notes": ["By Löwdin's projections, Sn's valence shell holds 1.25 s and 2.02 p electrons, of which the p orbital along the axis of Vzz holds 0.65 electrons, and the two across it 0.69 each on average. These counts move charge from anions to cations, so they compare only between sites with like neighbours, and to about 0.03 electron. So small an imbalance says little about the gradient. In a few test crystals an s electron was worth about +3.6 mm/s of shift, and a p electron −0.4."]}, "run_times": {"this_property": ["r²SCAN+rVV10 single point with electric field gradients (8 atoms, 180 k-points): 35 s on 4 vCPUs (AMD EPYC).", "r²SCAN+rVV10 single point (8 atoms, 180 k-points): 24 s on 4 vCPUs (AMD EPYC).", "Together these used 3.9 vCPU-minutes."]}}